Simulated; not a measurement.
{"formula": "BiSnF5", "space_group": "C2/c", "property": "electronic permittivity and Born charges", "method": {"name": "HSE06 perturbation theory, with the ions held, on the structure from r²SCAN", "program": "dft", "known_error": "In our tests of HSE06 on 19 crystals without moments, the electronic permittivity was typically 2% from the measured one, and at worst 35% too low."}, "notes": ["The indices and the reflectance, at normal incidence, hold well below the gap and above the vibrations, and the polarisability is by Clausius and Mossotti's relation. A single permittivity is a mean over directions, and the single index and the reflectance follow from the mean electronic permittivity. The principal indices are listed lowest first, and the birefringence is their spread.", "Tensors have x along a and y in the plane of a and b, and a Born tensor is that of the atom at its site's listed position, with a row for each direction of the field. An element's sites are numbered in the structure's order.", "The values leave out spin–orbit coupling.", "The remaining notes are on the crystal's structure and ground state.", "Without spin–orbit coupling, the gap in r²SCAN of a compound of Pb, Bi or Po can be far wider than the real one, as it is in PbTe and Bi₂Te₃.", "With spin–orbit coupling a gap in r²SCAN is usually too narrow, so it needn't be nearer the real one than the gap without."], "caution": "Some of these results are doubtful; see the notes after them.", "values": {"electronic_permittivity": 2.79, "refractive_index": 1.67, "principal_refractive_indices": [1.638, 1.652, 1.717], "birefringence": 0.079, "reflectance_below_the_gap": 0.063, "electronic_polarisability_Å3_per_formula_unit": 12.5, "electronic_permittivity_tensor": [[2.78, 0, 0.09], [0, 2.68, 0], [0.09, 0, 2.9]], "born_charges_e": [{"site": "Bi", "mean": 4.58, "tensor": [[4.5, -0.59, -0.09], [-0.24, 4.16, 0.03], [0.33, -0.08, 5.09]]}, {"site": "Sn", "mean": 2.96, "tensor": [[3.19, 0, 1.01], [0, 2.74, 0], [0.64, 0, 2.96]]}, {"site": "F1", "mean": -1.61, "tensor": [[-0.74, 0, 1.01], [0, -0.89, 0], [0.92, 0, -3.2]]}, {"site": "F2", "mean": -1.46, "tensor": [[-0.67, 0.44, 0.28], [0.34, -2.43, -0.93], [0.29, -1.12, -1.27]]}, {"site": "F3", "mean": -1.51, "tensor": [[-2.81, -0.05, -1.25], [-0.18, -0.57, -0.07], [-1.23, 0.05, -1.15]]}]}, "structure": {"cell": {"a": 9.002, "b": 7.538, "c": 8.737, "beta": 109.06}, "sites": [["Bi", "4a", 0, 0, 0], ["Sn", "4e", 0, 0.4839, 0.25], ["F", "4e", 0, 0.9211, 0.25], ["F", "8f", 0.0535, 0.2822, 0.108], ["F", "8f", 0.256, 0.07, 0.5847]], "relaxed_in": "r²SCAN", "starting_structure": "a calculated one from the Alexandria database"}, "ground_state": {"method": "r²SCAN", "program": "dft", "energy_above_hull_meV_per_atom": 93, "magnetic_order": "none"}, "notes_on_the_results": {"notes": ["Those differ slightly, which adds to the error of any difference between the runs, and can by itself fail a check.", "The field's k-mesh was a little too coarse. So HSE06's response is corrected by two thirds of the change that r²SCAN shows from that mesh to a converged one, since HSE06's electronic permittivity changed by about that share in our tests. Uncorrected, the mean electronic permittivity is 2.74.", "The structure's stability wasn't tested in HSE06. In r²SCAN a vibration at Γ is imaginary, at 85i cm⁻¹."]}, "run_times": {"this_property": ["HSE06 single point (14 atoms, 9 k-points): 8 s on 16 vCPUs (AMD EPYC).", "HSE06 DFPT permittivity and Born charges with their ground state (14 atoms, 9 k-points): 5.2 min on 16 vCPUs (AMD EPYC).", "r²SCAN DFPT permittivity and Born charges with their ground state (14 atoms, 9 k-points): 74 s on 4 vCPUs (AMD EPYC).", "r²SCAN DFPT permittivity and Born charges with their ground state (14 atoms, 36 k-points, further k-points of its own for the field's response): 16 s on 16 vCPUs (AMD EPYC).", "Together these used 94 vCPU-minutes."]}}